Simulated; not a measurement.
{"formula": "Li2PdGa", "space_group": "F-43m", "property": "Raman spectrum", "method": {"name": "harmonic modes at Γ, from force constants by perturbation theory in r²SCAN", "program": "The DFT code, with our own scripts for the modes and their symmetries", "known_error": "In our tests on 8 metals, half of 23 measured Raman lines were met within 2.1%, but three were 13 to 15% off."}, "notes": ["The lines' areas aren't calculated.", "The k-points can move a metal's low modes far: in our tests a denser mesh raised one by half in one metal, and made a large imaginary one real in another."], "caution": "Some of these results are doubtful; see the notes after them.", "values": {"lines_allowed_by_symmetry": 3, "strongest_line_cm-1": null, "strongest_line_percent_of_area": null, "strongest_line_efficiency_1e-9_per_cm_per_sr": null, "total_efficiency_1e-9_per_cm_per_sr": null, "lines": [{"frequency_cm-1": 152, "symmetry": "T2", "kinetic_energy_and_motion": "Ga 55%, Pd 42%"}, {"frequency_cm-1": 307, "symmetry": "T2", "kinetic_energy_and_motion": "Li 91%"}, {"frequency_cm-1": 421, "symmetry": "T2", "kinetic_energy_and_motion": "Li 99%"}], "optical_modes_by_where_symmetry_allows_them": {"Raman and infrared": "3T2"}}, "structure": {"cell": {"a": 6.045}, "sites": [["Li", "4a", 0, 0, 0], ["Li", "4c", 0.25, 0.25, 0.25], ["Pd", "4b", 0.5, 0.5, 0.5], ["Ga", "4d", 0.75, 0.75, 0.75]], "relaxed_in": "r²SCAN", "starting_structure": "a calculated one from the Materials Project"}, "ground_state": {"method": "r²SCAN", "program": "dft", "energy_above_hull_meV_per_atom": 0, "magnetic_order": "none"}, "notes_on_the_results": {"notes": ["In r²SCAN the crystal has no gap, so any laser would be in resonance.", "A separate calculation of its harmonic spectrum, by frozen waves, found no imaginary mode at its own wavevectors."]}, "run_times": {"this_property": ["r²SCAN DFPT Γ-point phonons with their ground state (4 atoms, 15×15×15 k-mesh): 91 s on 16 vCPUs (Intel Xeon)."]}}